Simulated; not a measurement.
{"formula": "La3Se4", "space_group": "I-43d", "property": "shifts of the vibrations at Γ with pressure", "method": {"name": "harmonic modes at Γ, from force constants by displacements in r²SCAN+rVV10, in cells with 2% less and more volume, with the shape and atoms relaxed", "program": "The DFT code, with our own scripts for the modes and their slopes", "known_error": "In our only test on a metal, Sb, the slope was nearly twice the measured one, while in 14 insulators without moments, half of 62 measured slopes, all under 10 cm⁻¹ per GPa, were met within 0.4."}, "notes": ["A Grüneisen parameter is −d ln ν/d ln V, and a slope is that times the frequency over the bulk modulus, both at zero pressure and 0 K.", "In our tests, two codes' Grüneisen parameters differed by up to 0.15 for lines above 170 cm⁻¹, and mostly by up to 0.4 for those from 90 to 150, and none under 90 was compared. For a line near 90 cm⁻¹ that pressure softens fast, they were −5.9 and −4.4.", "In our tests on 20 non-magnetic metals in r²SCAN, 1.5 times the k-points along each axis changed the highest line's Grüneisen parameter by 3% or less in 18, and by 10 and 14% in the other two.", "The k-points can move a metal's low modes far: in our tests a denser mesh raised one by half in one metal, and made a large imaginary one real in another."], "caution": "Some of these results are doubtful; see the notes after them.", "values": {"highest_mode_slope_cm-1_per_GPa": 3.5, "highest_mode_gruneisen_parameter": 1.5, "least_gruneisen_parameter_of_modes_from_50_cm-1": 0.5, "modes": [{"frequency_cm-1": 56, "symmetry": "E", "allowed_in": "Raman", "gruneisen_parameter": 5.5, "slope_cm-1_per_GPa": 4.4, "kinetic_energy_and_motion": "La 97%"}, {"frequency_cm-1": 64, "symmetry": "T2", "allowed_in": "Raman and infrared", "gruneisen_parameter": 6.6, "slope_cm-1_per_GPa": 5.9, "kinetic_energy_and_motion": "La 88%"}, {"frequency_cm-1": 78, "symmetry": "T1", "allowed_in": "neither Raman nor infrared", "gruneisen_parameter": 2.2, "slope_cm-1_per_GPa": 2.5, "kinetic_energy_and_motion": "La 58%, Se 42%"}, {"frequency_cm-1": 81, "symmetry": "T2", "allowed_in": "Raman and infrared", "gruneisen_parameter": 2.6, "slope_cm-1_per_GPa": 3.0, "kinetic_energy_and_motion": "La 57%, Se 43%"}, {"frequency_cm-1": 93, "symmetry": "T1", "allowed_in": "neither Raman nor infrared", "gruneisen_parameter": 0.5, "slope_cm-1_per_GPa": 0.7, "kinetic_energy_and_motion": "La 57%, Se 43%"}, {"frequency_cm-1": 98, "symmetry": "A2", "allowed_in": "neither Raman nor infrared", "gruneisen_parameter": 1.8, "slope_cm-1_per_GPa": 2.5, "kinetic_energy_and_motion": "La 94%"}, {"frequency_cm-1": 116, "symmetry": "T2", "allowed_in": "Raman and infrared", "gruneisen_parameter": 2.0, "slope_cm-1_per_GPa": 3.3, "kinetic_energy_and_motion": "Se 59%, La 41%"}, {"frequency_cm-1": 125, "symmetry": "T1", "allowed_in": "neither Raman nor infrared", "gruneisen_parameter": 1.8, "slope_cm-1_per_GPa": 3.2, "kinetic_energy_and_motion": "Se 61%, La 39%"}, {"frequency_cm-1": 125, "symmetry": "A1", "allowed_in": "Raman", "gruneisen_parameter": 2.2, "slope_cm-1_per_GPa": 3.9, "kinetic_energy_and_motion": "Se 100%; stretches La–Se"}, {"frequency_cm-1": 144, "symmetry": "T2", "allowed_in": "Raman and infrared", "gruneisen_parameter": 2.0, "slope_cm-1_per_GPa": 4.1, "kinetic_energy_and_motion": "Se 52%, La 48%; stretches La–Se"}, {"frequency_cm-1": 145, "symmetry": "T1", "allowed_in": "neither Raman nor infrared", "gruneisen_parameter": 2.3, "slope_cm-1_per_GPa": 4.7, "kinetic_energy_and_motion": "Se 60%, La 40%; stretches La–Se"}, {"frequency_cm-1": 148, "symmetry": "T2", "allowed_in": "Raman and infrared", "gruneisen_parameter": 1.7, "slope_cm-1_per_GPa": 3.5, "kinetic_energy_and_motion": "Se 91%"}, {"frequency_cm-1": 156, "symmetry": "A2", "allowed_in": "neither Raman nor infrared", "gruneisen_parameter": 2.0, "slope_cm-1_per_GPa": 4.3, "kinetic_energy_and_motion": "Se 94%; stretches La–Se"}, {"frequency_cm-1": 157, "symmetry": "E", "allowed_in": "Raman", "gruneisen_parameter": 1.7, "slope_cm-1_per_GPa": 3.7, "kinetic_energy_and_motion": "Se 99%"}, {"frequency_cm-1": 163, "symmetry": "T1", "allowed_in": "neither Raman nor infrared", "gruneisen_parameter": 1.6, "slope_cm-1_per_GPa": 3.7, "kinetic_energy_and_motion": "Se 94%; stretches La–Se"}, {"frequency_cm-1": 169, "symmetry": "E", "allowed_in": "Raman", "gruneisen_parameter": 1.5, "slope_cm-1_per_GPa": 3.5, "kinetic_energy_and_motion": "Se 98%"}], "bulk_modulus_GPa": 71}, "structure": {"cell": {"a": 9.057}, "sites": [["La", "12a", 0.375, 0, 0.25], ["Se", "16c", 0.0752, 0.0752, 0.0752]], "relaxed_in": "r²SCAN+rVV10", "starting_structure": "a measured one from the Crystallography Open Database"}, "ground_state": {"method": "r²SCAN+rVV10", "program": "dft", "energy_above_hull_meV_per_atom": 6, "magnetic_order": "none"}, "notes_on_the_results": {"notes": ["If it's really a metal, free electrons largely hide the infrared lines.", "A separate calculation of its harmonic spectrum, by frozen waves, found no imaginary mode at its own wavevectors."]}, "run_times": {"this_property": ["r²SCAN+rVV10 relaxation in a fixed cell, 3 runs (14 atoms, 7×7×7 k-mesh): from 16 s (2 steps) to 24 s (3 steps) on 16 vCPUs (AMD EPYC), summing to 62 s.", "r²SCAN+rVV10 finite-difference Γ-point phonons with their ground state, 3 runs (14 atoms, 7×7×7 k-mesh): 5.3 to 8.0 min each on 16 vCPUs (AMD EPYC), summing to 19 min.", "Together these used 5.4 vCPU-hours."]}}